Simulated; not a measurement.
{"formula": "Y2CrO6", "space_group": "C2/c", "property": "phonon spectrum", "method": {"name": "harmonic phonons by finite displacements in r²SCAN", "program": "The DFT code for the forces and phonopy 4.13 for the interpolation, with our own scripts for the force constants and sums", "known_error": "In our tests of r²SCAN on insulators without moments, the highest optical frequency at Γ, without any longitudinal shift, was typically 1.3% from the measured one (91 crystals) and the entropy at 298 K 1.2% (62), with nine in ten within about 6 and 4%, but one soft polar mode was 30% too low."}, "notes": ["The force constants are from frozen waves at 6 distinct wavevectors, on a superlattice that is at least 8 Å across.", "The LO–TO splitting is from Born charges and ε∞ found by perturbation theory with r²SCAN.", "The optical frequencies at Γ are without the shift of the longitudinal modes.", "The sums over the modes are given whether or not the crystal survives to each temperature, and leave out anharmonicity and thermal expansion.", "An instability between the calculated wavevectors could be missed, as could a weak one to a uniform strain.", "The Debye temperature is that of a Debye spectrum with the same mean frequency, and can lie far from the usual one, which rests on the sound waves.", "The dispersion's lines are in the reciprocal axes of the conventional cell, and run from Γ up to the wave that doubles the primitive cell. A point with * is interpolated, which is least sure for the lowest branches, and can make a real mode imaginary. At ζ = 0 the longitudinal modes have their shift for that direction. On a superlattice under 10 Å across, a low mode with * can be off by half or more, as one was in our test of HfVGe. Here the interpolation may well make the lowest modes too soft.", "Wavevectors q are in the reciprocal axes of the conventional cell.", "The remaining notes are on the crystal's structure and ground state.", "The gap in r²SCAN is typically 20 to 30% too narrow, by our tests."], "caution": "Some of these results are doubtful; see the notes after them.", "values": {"has_imaginary_modes": false, "highest_frequency_cm-1": 1011, "optical_frequencies_at_gamma_cm-1": [77, 82, 124, 130, 139, 141, 144, 156, 160, 161, 168, 171, 171, 175, 182, 187, 196, 212, 212, 226, 237, 278, 307, 323, 342, 349, 350, 356, 370, 372, 373, 384, 390, 391, 403, 410, 431, 434, 446, 463, 466, 500, 510, 863, 898, 919, 941, 944, 969, 971, 978], "highest_longitudinal_frequency_at_gamma_cm-1": 1011, "frequencies_at_zone_boundary_cm-1": {"q = (1, 0, 1/2)": [38, 38, 87, 87, 103, 103, 137, 137, 146, 146, 159, 159, 162, 162, 167, 167, 178, 178, 203, 203, 207, 207, 232, 232, 291, 291, 341, 341, 355, 355, 364, 364, 377, 377, 395, 395, 408, 408, 418, 418, 449, 449, 470, 470, 507, 507, 896, 896, 940, 940, 953, 953, 986, 986], "q = (1, 0, 0)": [48, 69, 81, 99, 100, 114, 127, 128, 137, 147, 148, 152, 159, 164, 173, 176, 178, 180, 189, 193, 218, 218, 230, 236, 292, 316, 321, 324, 348, 349, 362, 363, 375, 379, 387, 396, 397, 407, 418, 420, 437, 464, 467, 481, 519, 535, 863, 899, 920, 944, 946, 969, 975, 1009], "q = (0, 0, 1/2)": [56, 56, 83, 83, 102, 102, 129, 129, 141, 141, 155, 155, 165, 165, 169, 169, 184, 184, 196, 196, 209, 209, 226, 226, 296, 296, 341, 341, 355, 355, 368, 368, 370, 370, 377, 377, 412, 412, 434, 434, 452, 452, 478, 478, 509, 509, 903, 903, 941, 941, 955, 955, 979, 979], "q = (1/2, 1/2, 0)": [75, 97, 110, 115, 118, 122, 133, 133, 136, 142, 143, 148, 159, 163, 164, 176, 184, 193, 199, 210, 219, 221, 251, 251, 297, 297, 306, 315, 337, 348, 359, 369, 372, 382, 383, 385, 400, 408, 412, 415, 430, 439, 502, 525, 547, 555, 888, 893, 936, 938, 952, 963, 969, 994], "q = (1/2, 1/2, 1/2)": [82, 100, 109, 113, 115, 122, 123, 131, 133, 142, 145, 156, 158, 164, 184, 189, 190, 193, 198, 201, 216, 226, 243, 244, 299, 300, 308, 310, 342, 352, 358, 360, 371, 377, 378, 392, 396, 405, 413, 421, 424, 432, 526, 534, 540, 548, 882, 882, 940, 940, 963, 969, 973, 980]}, "dispersion_cm-1": {"(ζ, 0, 0)": {"ζ = 0": [0, 0, 0, 77, 82, 126, 130, 139, 144, 147, 160, 161, 167, 168, 171, 171, 175, 182, 187, 212, 212, 225, 230, 237, 278, 307, 326, 342, 350, 355, 356, 370, 372, 380, 384, 390, 402, 403, 410, 431, 434, 446, 463, 500, 510, 538, 863, 898, 919, 941, 944, 969, 978, 1011], "ζ = 1/2*": [36, 42, 69, 74, 90, 116, 135, 137, 141, 145, 148, 156, 165, 166, 174, 175, 182, 182, 190, 195, 214, 222, 235, 235, 284, 312, 323, 332, 350, 352, 359, 365, 377, 380, 388, 390, 395, 403, 416, 424, 436, 457, 465, 492, 514, 537, 863, 898, 920, 942, 945, 971, 975, 1010], "ζ = 1": [48, 69, 81, 99, 100, 114, 127, 128, 137, 147, 148, 152, 159, 164, 173, 176, 178, 180, 189, 193, 218, 218, 230, 236, 292, 316, 321, 324, 348, 349, 362, 363, 375, 379, 387, 396, 397, 407, 418, 420, 437, 464, 467, 481, 519, 535, 863, 899, 920, 944, 946, 969, 975, 1009]}, "(0, ζ, 0)": {"ζ = 0": [0, 0, 0, 77, 91, 124, 130, 141, 143, 144, 156, 160, 161, 171, 171, 175, 179, 182, 187, 196, 212, 212, 225, 237, 307, 323, 323, 342, 349, 354, 356, 370, 373, 376, 390, 391, 403, 404, 410, 434, 446, 463, 466, 497, 510, 525, 863, 916, 919, 944, 969, 971, 978, 983], "ζ = 1/2*": [73, 97, 113, 115, 120, 125, 131, 132, 135, 142, 149, 150, 152, 156, 169, 170, 188, 193, 201, 205, 219, 224, 250, 252, 300, 302, 305, 309, 337, 349, 360, 365, 374, 381, 382, 389, 403, 410, 410, 415, 428, 436, 512, 516, 544, 558, 888, 893, 936, 938, 952, 962, 971, 993], "ζ = 1": [48, 69, 81, 99, 100, 114, 127, 128, 137, 147, 148, 152, 159, 164, 173, 176, 178, 180, 189, 193, 218, 218, 230, 236, 292, 316, 321, 324, 348, 349, 362, 363, 375, 379, 387, 396, 397, 407, 418, 420, 437, 464, 467, 481, 519, 535, 863, 899, 920, 944, 946, 969, 975, 1009]}, "(0, 0, ζ)": {"ζ = 0": [0, 0, 0, 77, 82, 130, 130, 139, 144, 155, 160, 161, 162, 168, 171, 171, 175, 182, 193, 200, 212, 212, 225, 237, 278, 307, 342, 347, 350, 356, 356, 370, 372, 384, 389, 390, 403, 410, 431, 434, 446, 452, 463, 490, 500, 510, 898, 919, 924, 941, 944, 969, 978, 982], "ζ = 1/4*": [29, 42, 64, 75, 87, 116, 128, 137, 144, 146, 156, 161, 166, 168, 170, 171, 176, 183, 193, 201, 207, 216, 223, 231, 284, 305, 342, 344, 351, 355, 363, 365, 369, 380, 382, 385, 407, 412, 429, 439, 446, 451, 466, 493, 499, 511, 900, 910, 936, 941, 945, 966, 978, 981], "ζ = 1/2": [56, 56, 83, 83, 102, 102, 129, 129, 141, 141, 155, 155, 165, 165, 169, 169, 184, 184, 196, 196, 209, 209, 226, 226, 296, 296, 341, 341, 355, 355, 368, 368, 370, 370, 377, 377, 412, 412, 434, 434, 452, 452, 478, 478, 509, 509, 903, 903, 941, 941, 955, 955, 979, 979]}}, "density_of_states": {"bin_width_cm-1": 100, "percent_of_modes": [6, 29, 12, 21, 12, 6, 0, 0, 3, 11, 0]}, "mean_frequency_cm-1": 372, "mean_frequency_by_element_cm-1": {"Y": 170, "Cr": 459, "O": 424}, "debye_temperature_of_the_mean_frequency_K": 713, "widest_gap_cm-1": 305, "branch_groups": [{"branches": 24, "range_cm-1": [0, 253], "kinetic_energy_percent": {"Y": 47, "O": 42, "Cr": 11}}, {"branches": 22, "range_cm-1": [278, 558], "kinetic_energy_percent": {"O": 90}}, {"branches": 8, "range_cm-1": [863, 1011], "kinetic_energy_percent": {"O": 76, "Cr": 24}}], "zero_point_energy_meV_per_atom": 69.1, "vibrational_free_energy_meV_per_atom": {"50 K": 69, "100 K": 67, "200 K": 57, "298 K": 40, "600 K": -49, "1000 K": -223}, "vibrational_entropy_J_per_K_mol_atoms": {"50 K": 1.4, "100 K": 5.3, "200 K": 13.7, "298 K": 20.5, "600 K": 35.3, "1000 K": 47.3}, "isochoric_heat_capacity_J_per_K_mol_atoms": {"50 K": 3.2, "100 K": 8.6, "200 K": 15.5, "298 K": 18.9, "600 K": 22.8, "1000 K": 24.1}, "isochoric_specific_heat_at_298_K_J_per_g_K": 0.521, "mean_on_site_force_constant_N_per_m": {"Y": 184, "Cr": 1017, "O": 234}, "rms_displacement_along_one_axis_at_298_K_Å": null, "rms_displacement_along_one_axis_at_0_K_Å": null, "rms_displacement_by_axis_at_298_K_Å": null}, "structure": {"cell": {"a": 13.301, "b": 4.316, "c": 8.108, "beta": 108.49}, "sites": [["Y", "8f", 0.175, 0.0115, 0.0861], ["Cr", "4e", 0, 0.4571, 0.25], ["O", "8f", -0.0007, 0.2299, 0.4126], ["O", "8f", 0.1051, 0.3263, 0.8062], ["O", "8f", 0.2408, 0.4699, 0.6216]], "relaxed_in": "r²SCAN", "starting_structure": "a calculated one from the Open Quantum Materials Database"}, "ground_state": {"method": "r²SCAN", "program": "dft", "energy_above_hull_meV_per_atom": 0, "magnetic_order": "none"}, "notes_on_the_results": {"notes": ["No mode is imaginary at the wavevectors that were calculated. Between them the interpolation dips to 5i cm⁻¹ in a few modes, which is probably its own error.", "The zone's boundary is listed only where a wave doubles the cell. The softest mode there has 51% of its kinetic energy on Y, 35% on O and 14% on Cr. O moves furthest.", "The displacements are unsettled and may be far off, and the sums at 50 to 200 K are less sure than the rest, since they rest on the longest waves, which the interpolation makes too soft."]}, "run_times": {"this_property": ["r²SCAN single point (18 atoms, 128 k-points): 31 s on 4 vCPUs (AMD EPYC).", "r²SCAN single point, 124 runs: from 15 s (18 atoms, 128 k-points) to 68 s (36 atoms, 64 k-points) on 16 vCPUs, summing to 65 min.", "r²SCAN DFPT permittivity and Born charges with their ground state (18 atoms, 80 k-points, further k-points of its own for the field's response): 22 s on 16 vCPUs (AMD EPYC).", "phonopy, phonon spectrum and thermal properties from given force constants (18 atoms): 10 s on 4 vCPUs (AMD EPYC).", "phonopy, phonon density of states from given force constants (18 atoms): 6 s on 4 vCPUs (AMD EPYC).", "phonopy, phonon dispersion from given force constants (18 atoms): 2 s on 4 vCPUs (AMD EPYC).", "Together these used 17 vCPU-hours."]}}